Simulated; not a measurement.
{"formula": "ThMgGe2", "space_group": "I4/mmm", "property": "plasma frequency and Fermi velocity", "method": {"name": "r²SCAN", "program": "The DFT code and BoltzTraP2 26.3.1", "known_error": "In our tests on 28 metals, its plasma frequencies missed the measured ones by 13% in the median and were mostly too high, most of all in the magnets Fe and FeSn, at 1.7 and 2.6 times the measured."}, "notes": ["BoltzTraP2 interpolated the bands from 5152 irreducible k-points. The sums over the Fermi surface are at 300 K, without spin–orbit coupling. The plasma frequency is Drude's, unscreened. All electrons are taken to have one mean free path λ, which isn't calculated. Correlations that make electrons heavier are left out."], "values": {"plasma_frequency_eV": 2.16, "rms_fermi_velocity_1e5_m_per_s": 7.02, "resistivity_times_mean_free_path_1e-16_ohm_m2": 79.4, "lowest_plasma_frequency_eV": 0.9, "highest_plasma_frequency_eV": 2.57, "resistivity_times_mean_free_path_along_best_axis_1e-16_ohm_m2": 57.9, "resistivity_times_mean_free_path_along_worst_axis_1e-16_ohm_m2": 310}, "structure": {"cell": {"a": 4.146, "c": 21.193}, "sites": [["Th", "4e", 0, 0, 0.1074], ["Mg", "4d", 0, 0.5, 0.25], ["Ge", "4c", 0, 0.5, 0], ["Ge", "4e", 0, 0, 0.3356]], "relaxed_in": "r²SCAN", "starting_structure": "a calculated one from the Alexandria database"}, "ground_state": {"method": "r²SCAN", "program": "dft", "energy_above_hull_meV_per_atom": 39, "magnetic_order": "none"}, "notes_on_the_results": {"notes": ["The plasma frequency is 2.57 eV in the ab plane and 0.90 along c, with a root mean square of 2.16. On their own k-mesh, these sums have 0.082 states per eV and atom at the Fermi level.", "The resistivity times λ is 57.9 × 10⁻¹⁶ Ω m² in the ab plane and 310 along c, with a harmonic mean of 79.4."]}, "run_times": {"this_property": ["r²SCAN single point with band energies, 2 runs (8 atoms, 256 k-points): 14 s (bands at 60 k-points) and 36 s (bands at 119 k-points) on 4 vCPUs (Intel Xeon).", "r²SCAN single point with band energies, 10 runs (8 atoms, 256 k-points): from 8 s (bands at 320 k-points) to 81 s (bands at 2,576 k-points) on 16 vCPUs, summing to 4.2 min.", "BoltzTraP2, band interpolation and Boltzmann transport, 5 runs (8 atoms): from 3 s (3 bands, 60 irreducible k-points) to 22 s (4 bands, 1,872 irreducible k-points) on 4 vCPUs (Intel Xeon), summing to 40 s.", "BoltzTraP2, band interpolation and Boltzmann transport (8 atoms, 4 bands, 5,152 irreducible k-points): 1.9 min on 32 vCPUs (AMD EPYC).", "Together these used 2.2 vCPU-hours."]}}